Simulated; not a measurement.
{"formula": "SrAlSiN3", "space_group": "P2_1", "property": "phonon spectrum", "method": {"name": "harmonic phonons by finite displacements in r²SCAN", "program": "The DFT code for the forces and phonopy 4.13 for the interpolation, with our own scripts for the force constants and sums", "known_error": "In our tests of r²SCAN on insulators without moments, the highest optical frequency at Γ, without any longitudinal shift, was typically 1.3% from the measured one (91 crystals) and the entropy at 298 K 1.2% (62), with nine in ten within about 6 and 4%, but one soft polar mode was 30% too low."}, "notes": ["The force constants are from frozen waves at 8 distinct wavevectors, on a superlattice that is at least 10 Å across.", "The LO–TO splitting is from Born charges and ε∞ found by perturbation theory with r²SCAN.", "The optical frequencies at Γ are without the shift of the longitudinal modes.", "The sums over the modes are given whether or not the crystal survives to each temperature, and leave out anharmonicity and thermal expansion.", "An instability between the calculated wavevectors could be missed, as could a weak one to a uniform strain.", "The Debye temperature is that of a Debye spectrum with the same mean frequency, and can lie far from the usual one, which rests on the sound waves.", "The dispersion's lines are in the reciprocal axes of the conventional cell, and run from Γ up to the wave that doubles the primitive cell. A point with * is interpolated, which is least sure for the lowest branches, and can make a real mode imaginary. At ζ = 0 the longitudinal modes have their shift for that direction.", "Wavevectors q are in the reciprocal axes of the conventional cell.", "The remaining notes are on the crystal's structure and ground state.", "The gap in r²SCAN is typically 20 to 30% too narrow, by our tests."], "structure": {"cell": {"a": 5.692, "b": 5.16, "c": 5.725, "beta": 119.35}, "sites": [["Sr", "2a", 0.1835, 0, 0.1891], ["Al", "2a", 0.4737, 0.982, 0.8266], ["Si", "2a", 0.1708, 0.4875, 0.5277], ["N", "2a", 0.1386, 0.1572, 0.6033], ["N", "2a", 0.2831, 0.5005, 0.2996], ["N", "2a", 0.3825, 0.6331, 0.8354]], "relaxed_in": "r²SCAN", "starting_structure": "a calculated one from the Materials Project"}, "values": {"has_imaginary_modes": false, "highest_frequency_cm-1": 1047, "optical_frequencies_at_gamma_cm-1": [122, 132, 154, 167, 177, 205, 226, 270, 281, 322, 373, 386, 390, 408, 422, 429, 473, 478, 524, 534, 579, 605, 615, 668, 707, 719, 757, 822, 822, 864, 874, 946, 947], "highest_longitudinal_frequency_at_gamma_cm-1": 1047, "frequencies_at_zone_boundary_cm-1": {"q = (1/2, 0, 1/2)": [52, 98, 105, 119, 130, 159, 192, 194, 276, 293, 295, 316, 321, 341, 356, 381, 401, 416, 429, 451, 485, 523, 529, 568, 597, 616, 673, 720, 734, 768, 813, 822, 887, 918, 948, 1037], "q = (0, 0, 1/2)": [96, 108, 117, 131, 135, 141, 197, 235, 264, 265, 290, 317, 344, 356, 366, 386, 396, 411, 437, 455, 476, 508, 559, 576, 597, 598, 678, 710, 738, 769, 833, 837, 878, 907, 969, 1008], "q = (1/2, 0, 0)": [100, 115, 117, 133, 142, 144, 200, 236, 257, 263, 304, 306, 319, 329, 371, 375, 400, 423, 433, 461, 484, 524, 555, 582, 585, 612, 690, 712, 729, 771, 835, 859, 875, 900, 956, 993], "q = (0, 1/2, 0)": [102, 102, 106, 106, 145, 145, 216, 216, 241, 241, 275, 275, 317, 317, 351, 351, 424, 424, 467, 467, 511, 511, 577, 577, 597, 597, 696, 696, 781, 781, 841, 841, 896, 896, 946, 946], "q = (0, 1/2, 1/2)": [104, 104, 125, 125, 159, 159, 235, 235, 272, 272, 320, 320, 341, 341, 372, 372, 415, 415, 426, 426, 477, 477, 572, 572, 607, 607, 702, 702, 769, 769, 833, 833, 901, 901, 972, 972], "q = (1/2, 1/2, 0)": [104, 104, 122, 122, 155, 155, 225, 225, 270, 270, 310, 310, 351, 351, 385, 385, 411, 411, 431, 431, 469, 469, 569, 569, 613, 613, 702, 702, 764, 764, 852, 852, 887, 887, 966, 966], "q = (1/2, 1/2, 1/2)": [109, 109, 123, 123, 161, 161, 254, 254, 265, 265, 303, 303, 330, 330, 362, 362, 392, 392, 442, 442, 483, 483, 583, 583, 603, 603, 697, 697, 771, 771, 816, 816, 894, 894, 989, 989]}, "dispersion_cm-1": {"(ζ, 0, 0)": {"ζ = 0": [0, 0, 0, 122, 132, 162, 177, 179, 223, 226, 272, 281, 322, 378, 386, 390, 408, 422, 439, 473, 502, 534, 548, 579, 605, 615, 668, 707, 719, 792, 822, 864, 872, 907, 947, 977], "ζ = 1/4*": [78, 82, 105, 129, 136, 152, 187, 199, 229, 253, 273, 308, 326, 343, 372, 390, 410, 419, 449, 463, 487, 529, 558, 570, 599, 613, 680, 709, 722, 783, 828, 862, 874, 903, 953, 985], "ζ = 1/2": [100, 115, 117, 133, 142, 144, 200, 236, 257, 263, 304, 306, 319, 329, 371, 375, 400, 423, 433, 461, 484, 524, 555, 582, 585, 612, 690, 712, 729, 771, 835, 859, 875, 900, 956, 993]}, "(0, ζ, 0)": {"ζ = 0": [0, 0, 0, 122, 133, 154, 167, 195, 205, 227, 270, 283, 324, 373, 390, 395, 411, 429, 432, 478, 493, 524, 539, 579, 606, 615, 683, 707, 757, 796, 822, 851, 874, 914, 946, 951], "ζ = 1/4*": [64, 75, 117, 119, 133, 138, 191, 209, 210, 248, 274, 279, 290, 348, 368, 376, 422, 437, 437, 482, 503, 524, 563, 566, 599, 610, 687, 700, 770, 790, 831, 848, 879, 910, 945, 950], "ζ = 1/2": [102, 102, 106, 106, 145, 145, 216, 216, 241, 241, 275, 275, 317, 317, 351, 351, 424, 424, 467, 467, 511, 511, 577, 577, 597, 597, 696, 696, 781, 781, 841, 841, 896, 896, 946, 946]}, "(0, 0, ζ)": {"ζ = 0": [0, 0, 0, 122, 132, 163, 177, 178, 223, 226, 272, 281, 322, 382, 386, 391, 408, 422, 453, 473, 483, 530, 534, 580, 605, 616, 668, 719, 726, 774, 822, 842, 864, 915, 947, 1010], "ζ = 1/4*": [74, 76, 105, 129, 136, 150, 185, 199, 230, 260, 273, 304, 338, 345, 374, 393, 414, 429, 447, 459, 475, 513, 553, 578, 599, 608, 673, 714, 732, 770, 828, 839, 870, 912, 959, 1009], "ζ = 1/2": [96, 108, 117, 131, 135, 141, 197, 235, 264, 265, 290, 317, 344, 356, 366, 386, 396, 411, 437, 455, 476, 508, 559, 576, 597, 598, 678, 710, 738, 769, 833, 837, 878, 907, 969, 1008]}}, "density_of_states": {"bin_width_cm-1": 100, "percent_of_modes": [3, 15, 14, 14, 13, 10, 6, 8, 9, 7, 1]}, "mean_frequency_cm-1": 474, "mean_frequency_by_element_cm-1": {"Sr": 141, "Al": 445, "Si": 524, "N": 578}, "debye_temperature_of_the_mean_frequency_K": 909, "widest_gap_cm-1": 30, "branch_groups": [{"branches": 26, "range_cm-1": [0, 638], "kinetic_energy_percent": {"N": 39, "Sr": 23, "Al": 21, "Si": 18}}, {"branches": 4, "range_cm-1": [668, 796], "kinetic_energy_percent": {"N": 77, "Si": 13, "Al": 11}}, {"branches": 6, "range_cm-1": [813, 1047], "kinetic_energy_percent": {"N": 81, "Si": 15}}], "zero_point_energy_meV_per_atom": 88.1, "vibrational_free_energy_meV_per_atom": {"50 K": 88, "100 K": 87, "200 K": 81, "298 K": 69, "600 K": 0, "1000 K": -144}, "vibrational_entropy_J_per_K_mol_atoms": {"50 K": 0.7, "100 K": 3.1, "200 K": 9.1, "298 K": 14.7, "600 K": 28.3, "1000 K": 40.0}, "isochoric_heat_capacity_J_per_K_mol_atoms": {"50 K": 1.9, "100 K": 5.5, "200 K": 12.0, "298 K": 16.3, "600 K": 21.9, "1000 K": 23.7}, "isochoric_specific_heat_at_298_K_J_per_g_K": 0.531, "mean_on_site_force_constant_N_per_m": {"Sr": 123, "Al": 361, "Si": 536, "N": 329}, "rms_displacement_along_one_axis_at_298_K_Å": {"Sr": 0.076, "Al": 0.057, "Si": 0.053, "N": 0.069}, "rms_displacement_along_one_axis_at_0_K_Å": {"Sr": 0.039, "Al": 0.041, "Si": 0.038, "N": 0.052}, "rms_displacement_by_axis_at_298_K_Å": {"Sr": {"a": 0.079, "b": 0.069, "c": 0.078}, "Al": {"a": 0.058, "b": 0.057, "c": 0.056}, "Si": {"a": 0.052, "b": 0.052, "c": 0.054}, "N": {"a": 0.071, "b": 0.065, "c": 0.07}}}, "ground_state": {"method": "r²SCAN", "program": "dft", "energy_above_hull_meV_per_atom": 6, "magnetic_order": "none"}, "notes_on_the_results": {"notes": ["The zone's boundary is listed only where a wave doubles the cell. The softest mode there has 57% of its kinetic energy on Sr, 23% on N and 10% on Si. N moves furthest."]}, "run_times": {"this_property": ["r²SCAN single point, 163 runs: from 12 s (12 atoms, 64 k-points) to 27 s (24 atoms, 32 k-points) on 4 vCPUs (AMD EPYC), summing to 56 min.", "r²SCAN DFPT permittivity and Born charges with their ground state (12 atoms, 64 k-points, further k-points of its own for the field's response): 11 s on 16 vCPUs (AMD EPYC).", "phonopy, phonon spectrum and thermal properties from given force constants (12 atoms): 5 s on 4 vCPUs (AMD EPYC).", "phonopy, phonon density of states from given force constants (12 atoms): 4 s on 4 vCPUs (AMD EPYC).", "phonopy, phonon dispersion from given force constants (12 atoms): 2 s on 4 vCPUs (AMD EPYC).", "Together these used 3.8 vCPU-hours."]}}